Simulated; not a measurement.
{"formula": "Ta3N5", "space_group": "Cmcm", "property": "a dopant's or impurity's charge states, levels and formation energy", "of": {"defect": "interstitial C"}, "series": ["Guests between the atoms in Ta3N5 (Cmcm)", "C between the atoms in different crystals"], "results": {"r²SCAN": {"method": {"name": "r²SCAN supercell at one k-point, searched from several starting structures in PBEsol, corrected for its size, and set against HSE06's band edges, with the energies of the states that are stable or nearly so from a larger supercell of 160 atoms", "program": "VASP 6.6.1 for the supercells and the alignment of the band edges, and our DFT code for the host's permittivities, gap in HSE06 and competing phases, with our own scripts for the search, the relaxations and the size correction", "known_error": "As it's run here, against 10 measured levels of interstitials (all in Si or Ge), this method was 0.08 eV off on average, or 7% of the gap (18% at worst), where guessing mid-gap is 27% off. Any that it didn't find in the gap (2) count as at its edge. That passed our mark. The tests of the method as it's run here weren't blind: the calculation, and our rules for which values count, were refined after results on those cases had been seen, though nothing was fitted to them. Formation energies were checked only for 8 interstitial 3d metals in Si, and were 0.43 eV (16%) from measured ones on average, and mostly too low.", "formation_energies": "They are VASP's, all lowered by 0.09 eV, which is our DFT code's difference from it on single points at a charge of +4, each with its own elements. That is because VASP's PAW files here are lighter."}, "values": {"host_band_gap_in_HSE06_eV": 2.27, "stable_charges": [4, 2, -2], "further_charges_may_be_stable": true, "transition_levels": [{"charges": "+4/+2", "above_valence_band_eV": 1.74, "below_conduction_band_eV": 0.53}, {"charges": "+2/-2", "above_valence_band_eV": 1.8, "below_conduction_band_eV": 0.47}], "formation_energy_with_fermi_level_at_valence_band_top_eV": {"+4": -3.72, "+2": -0.23, "+1": 1.78, "0": 3.47, "-1": 5.31, "-2": 6.98}, "formation_energy_with_fermi_level_in_mid_gap_eV": 0.82, "growth_for_these_energies": {"favours_the_defect": "most", "chemical_potentials_from_elements_at_0_K_eV": {"C": 0.0}, "in_equilibrium_with": ["elemental C"]}}, "bader_charges": {"method": "Bader's partition of r²SCAN's density in our DFT code, on VASP's structures and spins, in units of e. They are usually much smaller than formal charges.", "by_the_cell's_charge": {"+4": {"guest": 1.41, "nearest_neighbours": [{"element": "N", "count": 3, "mean_charge": -1.48, "in_the_perfect_crystal": -1.59}]}, "+2": {"guest": 0.68, "nearest_neighbours": [{"element": "N", "count": 2, "mean_charge": -1.5, "in_the_perfect_crystal": -1.56}]}, "−2": {"guest": -0.84, "nearest_neighbours": [{"element": "N", "count": 1, "mean_charge": -1.3, "in_the_perfect_crystal": -1.56}]}}}, "second_code": {"method": "Our DFT code repeated the stable states in r²SCAN as single points on VASP's structures and spins, with its own PAW files and its own energies of the elements. It then searched each for a lower electronic state, with the spin free and the atoms held. The structures, the band edges, any change in a larger supercell and any hydrogen-like estimate are taken from the first calculation, so those aren't checked.", "levels_above_valence_band": {"(+4/+2)": {"VASP_eV": 1.74, "dft_eV": 1.74, "difference_as_percent_of_the_gap": -0.3}, "(+2/−2)": {"VASP_eV": 1.8, "dft_eV": 1.83, "difference_as_percent_of_the_gap": 1.0}}, "formation_energy_from_the_elements_in_mid_gap": {"VASP_eV": 0.92, "dft_eV": 0.82, "difference_as_percent": -10.1}, "search_by_charge": {"+4": "It found no state more than 0.05 eV lower.", "+2": "It found no state more than 0.05 eV lower.", "−2": "It found no state more than 0.05 eV lower."}}}, "HSE06": {"method": {"name": "HSE06 supercell at one k-point, with the atoms relaxed from where r²SCAN left them after a search in PBEsol, and corrected for its size, with r²SCAN's changes of energy in a larger supercell of 160 atoms", "program": "Our DFT code, after the semilocal runs in VASP 6.6.1, with our own scripts for the search, the relaxations and the size correction", "known_error": "As it's run here, against 9 measured levels of interstitials (all in Si or Ge), this method was 0.13 eV off on average, or 12% of the gap (28% at worst), where guessing mid-gap is 26% off. Any that it didn't find in the gap (2) count as at its edge. That missed our pass mark, since it lacked over a fifth of the levels. It gave no value for 1 more. The tests of the method as it's run here weren't blind: the calculation, and our rules for which values count, were refined after results on those cases had been seen, though nothing was fitted to them."}, "values": {"host_band_gap_eV": 2.27, "stable_charges": [4, 2, -2], "transition_levels": [{"charges": "+4/+2", "above_valence_band_eV": 1.84, "below_conduction_band_eV": 0.43}, {"charges": "+2/-2", "above_valence_band_eV": 1.9, "below_conduction_band_eV": 0.38}]}}, "DD-RSH-CAM": {"method": {"name": "DD-RSH-CAM supercell at one k-point, with the atoms relaxed from where r²SCAN left them after a search in PBEsol, and corrected for its size, with r²SCAN's changes of energy in a larger supercell of 160 atoms", "program": "Our DFT code, after the semilocal runs in VASP 6.6.1, with our own scripts for the search, the relaxations and the size correction", "known_error": "As it's run here, against 9 measured levels of interstitials (all in Si or Ge), this method was 0.23 eV off on average, or 20% of the gap (54% at worst), and mostly too high, where guessing mid-gap is 26% off. Any that it didn't find in the gap (2) count as at its edge. That missed our pass mark, since it lacked over a fifth of the levels. It gave no value for 1 more. The tests of the method as it's run here weren't blind: the calculation, and our rules for which values count, were refined after results on those cases had been seen, though nothing was fitted to them."}, "values": {"host_band_gap_eV": 2.31, "stable_charges": [4, 2, -2], "transition_levels": [{"charges": "+4/+2", "above_valence_band_eV": 1.9, "below_conduction_band_eV": 0.41}, {"charges": "+2/-2", "above_valence_band_eV": 1.96, "below_conduction_band_eV": 0.35}]}}}, "formation_energy_from_the_elements_in_mid_gap": {"about": "The guest comes from its element at 0 K, and any atom that it replaces returns to its own, so no compound limits their chemical potentials. The Fermi level is in the middle of HSE06's gap, and each method has its own lowest charge there. The elements have r²SCAN's structures and magnetic orders in each method, but for weak moments and moves worth under 0.05 eV, and any change that r²SCAN found in a larger supercell is added in each. Unless it's noted otherwise, the r²SCAN and rev-vdW-DF2 values are VASP's, shifted by our DFT code's difference from it on single points in r²SCAN. The HSE06 value comes from the same code and supercells as its levels, with no dispersion forces. The rev-vdW-DF2 value comes from single points in VASP on r²SCAN's structures and spins, at each charge within 0.5 eV of the lowest in r²SCAN. HSE06's and rev-vdW-DF2's formation energies haven't been checked against measurements.", "r²SCAN": {"program": "VASP, shifted towards our DFT code", "charge": 4, "energy_eV": 0.82}, "HSE06": {"program": "our DFT code", "charge": 4, "energy_eV": 0.46, "by_charge_with_fermi_level_at_valence_band_top_eV": {"+4": -4.08, "+2": -0.4, "−2": 7.18}}, "rev-vdW-DF2": {"program": "VASP, shifted towards our DFT code", "charge": 4, "energy_eV": 1.02}, "agreement": {"on_the_sign": "they agree", "spread_eV": 0.56, "spread_as_percent_of_the_mean_size": 73}}, "explaining_quantities": {"about": "These are for the first supercell, and the charges that came out stable, except those whose energy is only an estimate. Each functional relaxes from the last one's structure, and stops once it's predicted to gain under 8 meV more (16 in r²SCAN, after its first step), so distances may be a few hundredths of an Å off its own minimum, or still the last one's. One k-point can split bonds that should be equal, by as much as 6% for a soft centre in a narrow gap, and so a splitting of that size doesn't show a real distortion. A guest's move off its site may be false too. Orbitals are Kohn–Sham ones at the supercell's one k-point, which misses the band edges, and count from that functional's own valence-band top with no correction for the cell's charge, so they aren't transition levels. The nearest atoms needn't all be bonded.", "host_band_edges_on_r²SCAN's_structure_with_the_mean_potentials_aligned": {"r²SCAN": {"valence_band_top_eV": 0.0, "conduction_band_bottom_eV": 1.58}, "HSE06": {"valence_band_top_eV": -0.42, "conduction_band_bottom_eV": 1.85}}, "host_static_permittivity_in_r²SCAN_principal_values": [33.6, 38.1, 57.0], "r²SCAN": {"moments_and_shares": "within VASP's atomic spheres", "by_charge": {"+4": {"nearest_atoms_Å": {"N": [1.35, 1.37, 1.39], "Ta": [2.55]}, "largest_move_of_a_host_atom_Å": 0.72, "the_cell's_moment_μB": 0, "highest_filled_orbital": {"eV": -0.3, "percent_on_the_guest": 0}, "lowest_empty_orbital": {"eV": 1.91, "percent_on_the_guest": 2}}, "+2": {"nearest_atoms_Å": {"N": [1.35, 1.35], "Ta": [2.3, 2.31]}, "largest_move_of_a_host_atom_Å": 0.48, "the_cell's_moment_μB": 0, "highest_filled_orbital": {"eV": -0.18, "percent_on_the_guest": 8}, "lowest_empty_orbital": {"eV": 1.85, "percent_on_the_guest": 8}}, "-2": {"no_atom_moved_in_this_functional": true, "nearest_atoms_Å": {"N": [1.5], "Ta": [2.05, 2.1, 2.15]}, "largest_move_of_a_host_atom_Å": 0.75, "the_cell's_moment_μB": 0, "highest_filled_orbital": {"eV": 0.76, "percent_on_the_guest": 19}, "lowest_empty_orbital": {"eV": 2.11, "percent_on_the_guest": 0}}}}, "HSE06": {"moments_and_shares": "Hirshfeld's and Voronoi's, in our DFT code", "by_charge": {"+4": {"nearest_atoms_Å": {"N": [1.35, 1.37, 1.4], "Ta": [2.55]}, "largest_move_of_a_host_atom_Å": 0.72, "the_cell's_moment_μB": 0, "highest_filled_orbital": {"eV": -0.32, "percent_on_the_guest": 0}, "lowest_empty_orbital": {"eV": 2.66, "percent_on_the_guest": 2}}, "+2": {"nearest_atoms_Å": {"N": [1.34, 1.34], "Ta": [2.3, 2.3]}, "largest_move_of_a_host_atom_Å": 0.49, "the_cell's_moment_μB": 0, "highest_filled_orbital": {"eV": -0.21, "percent_on_the_guest": 10}, "lowest_empty_orbital": {"eV": 2.59, "percent_on_the_guest": 9}}, "-2": {"nearest_atoms_Å": {"N": [1.5], "Ta": [2.05, 2.09, 2.12]}, "largest_move_of_a_host_atom_Å": 0.75, "the_cell's_moment_μB": 0, "highest_filled_orbital": {"eV": 0.7, "percent_on_the_guest": 29}, "lowest_empty_orbital": {"eV": 2.82, "percent_on_the_guest": 0}}}}, "DD-RSH-CAM": {"moments_and_shares": "Hirshfeld's and Voronoi's, in our DFT code", "by_charge": {"+4": {"nearest_atoms_Å": {"N": [1.35, 1.36, 1.39], "Ta": [2.55]}, "largest_move_of_a_host_atom_Å": 0.72, "the_cell's_moment_μB": 0, "highest_filled_orbital": {"eV": -0.32, "percent_on_the_guest": 0}, "lowest_empty_orbital": {"eV": 2.7, "percent_on_the_guest": 2}}, "+2": {"nearest_atoms_Å": {"N": [1.34, 1.34], "Ta": [2.3, 2.31]}, "largest_move_of_a_host_atom_Å": 0.49, "the_cell's_moment_μB": 0, "highest_filled_orbital": {"eV": -0.19, "percent_on_the_guest": 12}, "lowest_empty_orbital": {"eV": 2.64, "percent_on_the_guest": 8}}, "-2": {"nearest_atoms_Å": {"N": [1.5], "Ta": [2.05, 2.1, 2.13]}, "largest_move_of_a_host_atom_Å": 0.75, "the_cell's_moment_μB": 0, "highest_filled_orbital": {"eV": 0.75, "percent_on_the_guest": 29}, "lowest_empty_orbital": {"eV": 2.85, "percent_on_the_guest": 0}}}}}, "structure": {"host": {"relaxed_in": "r²SCAN", "relaxed_by": "our DFT code", "cell": {"a": 3.872, "b": 10.262, "c": 10.298}, "sites": [["Ta", "4c", 0, 0.1966, 0.25], ["Ta", "8f", 0, 0.1334, 0.56], ["N", "4c", 0, 0.763, 0.25], ["N", "8f", 0, 0.047, 0.1187], ["N", "8f", 0, 0.3079, 0.0741]], "starting_structure": "a measured one from the Crystallography Open Database"}, "defect_in_r²SCAN": {"supercell_vectors_Å": [[0.0, -10.262, 0.0], [0.0, 0.0, 10.298], [-9.681, -5.131, 0.0]], "the_16_nearest_atoms_from_the_guest_by_charge_Å": {"+4": [["N", -1.22, 0.59, 0.05], ["N", 1.24, 0.59, 0.04], ["N", 0.01, -1.37, -0.25], ["Ta", -2.09, -1.31, -0.64], ["Ta", 2.11, -1.3, -0.64], ["N", 0.0, 2.24, -1.99], ["Ta", 1.92, 1.62, -1.92], ["Ta", -1.92, 1.62, -1.93], ["N", -2.11, -0.28, -2.36], ["N", 2.12, -0.27, -2.36], ["Ta", 1.89, 2.21, 1.47], ["Ta", -1.9, 2.21, 1.47], ["N", 1.95, -2.28, 1.37], ["N", -1.95, -2.29, 1.37], ["Ta", 0.0, -2.97, 1.45], ["N", 0.0, 3.01, 1.4]], "+2": [["N", -0.01, 0.66, 1.18], ["N", -0.01, 0.66, -1.17], ["Ta", 0.0, -1.34, -1.87], ["Ta", 0.0, -1.34, 1.88], ["Ta", -0.01, 2.47, 0.0], ["N", -0.01, -2.79, 0.01], ["N", 1.93, -1.85, -1.75], ["N", 1.93, -1.85, 1.76], ["N", -1.94, -1.85, -1.76], ["N", -1.94, -1.85, 1.76], ["N", 1.95, 2.9, 0.01], ["N", -1.96, 2.91, 0.0], ["Ta", -0.01, 1.54, -3.3], ["Ta", -0.01, 1.54, 3.3], ["Ta", 1.94, -3.09, 0.0], ["Ta", -1.97, -3.09, 0.0]], "-2": [["N", -1.5, 0.02, 0.02], ["Ta", -0.74, -1.82, 0.59], ["Ta", -0.74, 1.47, -1.3], ["Ta", -0.75, 0.86, 1.82], ["N", -0.8, -0.97, 2.49], ["N", -0.8, -0.01, -2.7], ["N", 1.22, -2.51, 0.5], ["N", 1.21, 1.54, 2.05], ["N", -0.76, 2.71, 0.48], ["N", 1.2, 2.3, -1.34], ["N", 3.14, 0.01, 0.04], ["N", -0.76, -2.92, -1.32], ["Ta", 1.17, 3.28, 0.65], ["Ta", 3.11, -1.85, 0.66], ["Ta", 3.09, 1.55, -1.31], ["N", -2.73, -2.49, 0.49]]}}}, "notes": {"on all the methods": ["Charges from +4 to −2 were calculated, in a supercell of 80 atoms whose images lie 10.3 Å apart. There, at one mean-value k-point, away from Γ, VASP relaxed 138 defect structures with PBEsol, and then, with r²SCAN, the best at each charge that the defect held. A relaxation stops, often at its first step in the second functional, once it is predicted to gain under 4 meV more in the first or 8 meV in the second (16 after its first step), and that gain is counted. One that runs out of steps may have up to 50 meV left. The size correction (after Kumagai and Oba) uses a static permittivity of 34 to 57 by axis. Of the structures in PBEsol, 72 began from random places, at charges of +4, +2, +1, 0, −1 and −2, and 13 of these came to no usable end. Where PBEsol left other forms near the best there, the lowest few were relaxed in r²SCAN too. Last, ten in PBEsol began from the best structure of a nearby charge. That stage, with its finds carried to nearby charges, lowered the first supercell's own state by 0.22 eV at +4 and 0.39 eV at −2.", "Only its likeliest places and some random ones were calculated, so a lower one may have been missed.", "A guest that takes a host atom's site, and leaves that atom between the others, can count as this defect too, but the search often misses such forms. The values aren't compared with those of the two as separate defects, which may cost less.", "Only the nearest neighbours are listed, so longer bonds may be left out.", "Every value leaves out spin–orbit coupling, which in r²SCAN hardly changes the host's gap.", "The host was relaxed with its symmetry kept. On a coarser k-mesh that both codes took, VASP's gap with the supercell's PAW files differs from our DFT code's in HSE06 by −0.074 eV (−3.2%), and in DD-RSH-CAM by −0.147 eV (−6.4%). The conduction-band bottom is set by our DFT code's gap, so depths below it from VASP's cells would change by as much against VASP's own.", "DD-RSH-CAM's share of exact exchange comes from the electronic permittivity in r²SCAN, and wasn't made self-consistent. Fitted to the screening in the random-phase approximation on r²SCAN's bands, its inverse range is 1.43 Å⁻¹.", "The search can still miss a lower structure. In 91 settled defects of a random sample, twelve further random starting structures at each charge that they held lowered the least energy at some Fermi level by over 0.1 eV in 11, in r²SCAN's first supercell. The median of those falls was 0.4 eV (17% of the gap), and the largest 1.9 eV. Counting unstable charges too, 27 of 424 states fell by over 0.1 eV. This record's values include no such further random structures.", "At a charge of +4 and −2, the stage with random starts replaced the search's earlier state, for a gain of under 0.5 eV. That earlier state didn't go on to any larger supercell or hybrid, where it could be the lower. ", "To scale any error here, 0.1 eV is 4.4% of this crystal's gap in HSE06. The tests and other runs of ours that the methods' notes cite mostly used earlier builds of the programs."], "on r²SCAN": ["Aligned by the mean electrostatic potential, HSE06's valence-band top lies 0.42 eV below r²SCAN's, and its conduction-band bottom 0.26 eV above r²SCAN's, whose gap is 1.58 eV with the supercell's settings. Unless it is said below, a deep level stays put while those edges move, so its depth changes by that edge's shift.", "With r²SCAN, VASP also relaxed the states that are stable or nearly so in a larger supercell, of 160 atoms whose images lie 12.9 Å apart, and corrected them likewise. That changed their energies by +0.03 eV at +4, −0.15 eV at +3, −0.14 eV at +2, −0.14 eV at +1, +0.01 eV at 0, 0.00 eV at −1 and +0.01 eV at −2. The results include those changes, while the structures and the relaxation that follows a capture are the first cell's. Any other charge takes the change of the nearest one that was repeated. Counting from the valence-band top, the first cell alone gave (+4/−2) at 1.79 eV.", "The level (+4/+2) takes more than one electron at once (negative U), and there the charge +3 lies 0.47 eV higher by a hydrogen-like estimate. The level (+2/−2) takes more than one electron at once (negative U), and there the charge +1 lies 0.21 eV higher, 0 lies 0.10 eV higher and −1 lies 0.13 eV higher.", "At a charge of +2, it has 2 N at 1.35 Å. At a charge of +4, it has 3 N at 1.35 to 1.39 Å, and 2 N atoms have moved 0.7 Å towards it. At a charge of −2, it has 1 N at 1.50 Å, and one N atom has moved 0.7 Å away from it.", "Of that relaxation, 0.15 eV is the correction for the cell's size, mostly for the ions' polarisation beyond it. The motion and its forces are only those within the cell. By the forces that set off that motion, the phonons' mean energy is 55 meV, and so the Huang–Rhys factor is 11. That makes the band 0.42 eV wide at half its height in the cold, and 0.48 eV at 300 K. The two states' parabolas cross 0.49 eV up, which is the classical barrier to capture without light. Any error in HSE06's gap passes into these energies. That isn't among the levels above, since the state at a charge of −1 misses being stable by 0.13 eV where it comes nearest. In that state, with one unpaired electron and 69% of the atoms' spin on one Ta, one C and one N, it has 1 N at 1.39 Å. Stiff modes rule the phonons' mean energy, so the Huang–Rhys factor is a lower bound. In our tests of an earlier version of this method in GaN, emission peaks were 0.15 to 0.9 eV too low, or 4 to 26% of its gap.", "With the Fermi level less than 0.93 eV above the valence-band top its energy is below zero, so it would form until it had pushed the Fermi level back.", "The chemical potentials rest on energies at 0 K in r²SCAN, by our DFT code, of the elements, the host and any competing phases, each relaxed within its symmetry and searched for lower magnetic states in small cells. Those phases were picked from lists of known and predicted crystals by earlier calculations and learned potentials' estimates, so one may have been missed. Unmeasured cells that seem to be only the host with a little of the guest weren't counted."], "on HSE06": ["Our DFT code then relaxed the perfect cell and seven of the defect's structures in HSE06, on the same lattice. The perfect cell's atoms moved by up to 0.01 Å, which gained 0.03 eV, and the defect's structures were given the same moves beforehand. The valence-band top and the gap of 2.27 eV are HSE06's by our DFT code for the crystal's own cell, whose atoms were relaxed likewise, but on a k-mesh and with its symmetry kept. That hardly changed the gap.", "At each structure's end our DFT code searched for a lower electronic state, with the net spin free. The atoms were held in that search, so it can miss a state that is lower only once they have moved. For the states that count it found none more than 0.03 eV lower.", "With r²SCAN, VASP also relaxed the states that are stable or nearly so in a larger supercell, of 160 atoms whose images lie 12.9 Å apart, and corrected them likewise. That changed their energies by +0.03 eV at +4, −0.15 eV at +3, −0.14 eV at +2, −0.14 eV at +1, +0.01 eV at 0, 0.00 eV at −1 and +0.01 eV at −2. HSE06 wasn't run in that cell, and its energies at those charges are given the same changes. Any other charge takes the change of the nearest one that was repeated.", "As the Fermi level rises through the gap, the defect's charge goes from +4 to +2, then −2. (+4/+2) lies 1.84 eV above the valence-band top and 0.43 eV below the conduction-band bottom. It takes more than one electron at once (negative U), and there the charge +3 lies 0.37 eV higher by a hydrogen-like estimate. (+2/−2) lies 1.90 eV above the valence-band top and 0.38 eV below the conduction-band bottom. It takes more than one electron at once (negative U), and there the charge +1 lies 0.29 eV higher, 0 lies 0.13 eV higher and −1 lies 0.19 eV higher.", "Counting from the valence-band top, the study from r²SCAN's energies, in the same gap, has (+4/+2) at 1.74 eV; (+2/−2) at 1.80 eV.", "At a charge of +2, it has 2 N at 1.34 Å. At a charge of +4, it has 3 N at 1.35 to 1.40 Å, and 2 N atoms have moved 0.7 Å towards it. At a charge of −2, it has 1 N at 1.50 Å, and one N atom has moved 0.8 Å away from it.", "The defect's own relaxation in HSE06 gained 0.01 eV at +4, 0.05 eV at +3, 0.03 eV at +2, 0.02 eV at +1, 0.02 eV at 0, 0.01 eV at −1 and 0.02 eV at −2.", "The following capture's numbers are only for information, and aren't settled, since one of its two states isn't counted as stable. At a charge of −2 the defect can capture a hole from the valence-band top, which frees 1.70 eV. The atoms then move, by 2.5 amu^½ Å in mass-weighted distance, and give 0.82 eV to phonons, so the emission peaks at 0.89 eV. Of that relaxation, 0.15 eV is the correction for the cell's size, mostly for the ions' polarisation beyond it. The motion and its forces are only those within the cell. By the forces that set off that motion, the phonons' mean energy is 60 meV, and so the Huang–Rhys factor is 14. That makes the band 0.52 eV wide at half its height in the cold, and 0.58 eV at 300 K. The two states' parabolas cross 0.24 eV up, which is the classical barrier to capture without light. Any error in HSE06's gap passes into these energies. This capture is at the level (−1/−2), 1.70 eV above the valence-band top and 0.57 eV below the conduction-band bottom. That isn't among the levels above, since the state at a charge of −1 misses being stable by 0.19 eV where it comes nearest. In that state, with one unpaired electron and 68% of the atoms' spin on one Ta, one C and one N, it has 1 N at 1.38 Å."], "on DD-RSH-CAM": ["Our DFT code then relaxed the perfect cell and seven of the defect's structures in DD-RSH-CAM, on the same lattice. The perfect cell's atoms moved by up to 0.01 Å, which gained 0.04 eV, and the defect's structures were given the same moves beforehand. The valence-band top and the gap of 2.31 eV are DD-RSH-CAM's by our DFT code for the crystal's own cell, whose atoms were relaxed likewise, but on a k-mesh and with its symmetry kept. That widened the gap by 0.01 eV. DD-RSH-CAM's share of exact exchange falls from 100% at short range to 11% at long range, which is the inverse of the crystal's electronic permittivity, and is half way between at 0.3 Å. Where a band edge is made of d levels whose shell isn't full, DD-RSH-CAM's gap can be far too wide: by 1 to 3 eV in the monoxides from MnO to NiO (Liu et al., 2020, J. Phys.: Condens. Matter 32, 015502). In our tests it is 0.7 eV too wide in TiO₂, whose shell is empty, and in LiCoO₂, whose cobalt has no moment, it is 6.5 eV where HSE06 gives 4.2.", "At each structure's end our DFT code searched for a lower electronic state, with the net spin free. The atoms were held in that search, so it can miss a state that is lower only once they have moved. For the states that count it found none more than 0.03 eV lower.", "With r²SCAN, VASP also relaxed the states that are stable or nearly so in a larger supercell, of 160 atoms whose images lie 12.9 Å apart, and corrected them likewise. That changed their energies by +0.03 eV at +4, −0.15 eV at +3, −0.14 eV at +2, −0.14 eV at +1, +0.01 eV at 0, 0.00 eV at −1 and +0.01 eV at −2. DD-RSH-CAM wasn't run in that cell, and its energies at those charges are given the same changes. Any other charge takes the change of the nearest one that was repeated.", "As the Fermi level rises through the gap, the defect's charge goes from +4 to +2, then −2. (+4/+2) lies 1.90 eV above the valence-band top and 0.41 eV below the conduction-band bottom. It takes more than one electron at once (negative U), and there the charge +3 lies 0.35 eV higher by a hydrogen-like estimate. (+2/−2) lies 1.96 eV above the valence-band top and 0.35 eV below the conduction-band bottom. It takes more than one electron at once (negative U), and there the charge +1 lies 0.26 eV higher, 0 lies 0.11 eV higher and −1 lies 0.19 eV higher.", "Counting from the valence-band top, the study from r²SCAN's energies, in HSE06's gap of 2.3 eV, has (+4/+2) at 1.74 eV; (+2/−2) at 1.80 eV. That puts (+4/+2) 0.53 eV and (+2/−2) 0.47 eV below HSE06's conduction-band bottom.", "At a charge of +2, it has 2 N at 1.34 Å. At a charge of +4, it has 3 N at 1.35 to 1.39 Å, and 2 N atoms have moved 0.7 Å towards it. At a charge of −2, it has 1 N at 1.50 Å, and one N atom has moved 0.7 Å away from it.", "The defect's own relaxation in DD-RSH-CAM gained 0.02 eV at +4, 0.06 eV at +3, 0.04 eV at +2, 0.02 eV at +1, 0.04 eV at 0, 0.01 eV at −1 and 0.02 eV at −2.", "The following capture's numbers are only for information, and aren't settled, since one of its two states isn't counted as stable. At a charge of −2 the defect can capture a hole from the valence-band top, which frees 1.77 eV. The atoms then move, by 2.5 amu^½ Å in mass-weighted distance, and give 0.80 eV to phonons, so the emission peaks at 0.96 eV. Of that relaxation, 0.14 eV is the correction for the cell's size, mostly for the ions' polarisation beyond it. The motion and its forces are only those within the cell. By the forces that set off that motion, the phonons' mean energy is 60 meV, and so the Huang–Rhys factor is 13. That makes the band 0.52 eV wide at half its height in the cold, and 0.57 eV at 300 K. The two states' parabolas cross 0.29 eV up, which is the classical barrier to capture without light. Any error in DD-RSH-CAM's gap passes into these energies. This capture is at the level (−1/−2), 1.77 eV above the valence-band top and 0.54 eV below the conduction-band bottom. That isn't among the levels above, since the state at a charge of −1 misses being stable by 0.19 eV where it comes nearest. In that state, with one unpaired electron and 67% of the atoms' spin on one Ta, one C and one N, it has 1 N at 1.38 Å."]}, "run_times": ["HSE06 single point, with a search for lower states, in our DFT code, 2 runs (80 to 81 atoms): 674 to 1,256 s each on 8 vCPUs (AMD EPYC, Intel Xeon).", "HSE06 relaxation, with a search for lower states, in our DFT code, 9 runs (80 to 81 atoms): 423 to 4,154 s each on 8 vCPUs (AMD EPYC, Intel Xeon).", "HSE06 band edges of the host in our DFT code (16 atoms): 33 s on 16 vCPUs (AMD EPYC).", "HSE06 relaxation of the host's own cell in our DFT code (16 atoms): 104 s on 8 vCPUs (AMD EPYC).", "HSE06 band edges of the host in our DFT code (16 atoms): 78 s on 8 vCPUs (AMD EPYC).", "DD-RSH-CAM single point, with a search for lower states, in our DFT code, 2 runs (80 to 81 atoms): 1,244 to 2,579 s each on 8 vCPUs (Intel Xeon).", "DD-RSH-CAM relaxation, with a search for lower states, in our DFT code, 9 runs (80 to 81 atoms): 615 to 10,043 s each on 8 vCPUs (AMD EPYC, Intel Xeon).", "DD-RSH-CAM band edges of the host in our DFT code (16 atoms): 43 s on 16 vCPUs (AMD EPYC).", "DD-RSH-CAM relaxation of the host's own cell in our DFT code (16 atoms): 138 s on 8 vCPUs (AMD EPYC).", "DD-RSH-CAM band edges of the host in our DFT code (16 atoms): 245 s on 8 vCPUs (Intel Xeon).", "HSE06 single point of a reference in our DFT code (4 atoms): 26 s on 8 vCPUs (AMD EPYC).", "r²SCAN single point, with a search for lower states, in our DFT code, 4 runs (80 to 81 atoms): 64 to 228 s each on 8 vCPUs (AMD EPYC, Intel Xeon).", "r²SCAN single point of a reference in our DFT code (4 atoms): 4 s on 8 vCPUs (AMD EPYC)."]}